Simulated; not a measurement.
{"formula": "Ag2AuAsS4", "space_group": "I-4", "property": "Mössbauer parameters", "of": {"nucleus": "197Au"}, "method": {"name": "r²SCAN", "program": "dft", "known_error": "Those of linear gold(I) were 11 to 38% too small, and those of square-planar gold(III) up to 1.9 mm/s off, most of all where the measured one is near zero."}, "notes": ["Spin–orbit coupling is left out, which can move the gradients at and beside Au. In our tests it moved some heavy elements' by next to nothing, and Bi's in Bi₂Se₃ by over half.", "The line was fitted to shifts from −1.47 to +2.45 mm/s, so one outside that range may be further off.", "The remaining notes are on the crystal's structure and ground state.", "The ground state's two gaps alone don't show whether spin–orbit coupling has inverted the bands.", "r²SCAN puts Cu's and Ag's filled d levels too high, so such a compound's gap is typically 0.6 to 1.1 eV too narrow, and can close."], "structure": {"cell": {"a": 5.722, "c": 11.01}, "sites": [["Ag", "2a", 0, 0, 0], ["Ag", "2c", 0, 0.5, 0.25], ["Au", "2b", 0, 0, 0.5], ["As", "2d", 0, 0.5, 0.75], ["S", "8g", 0.2195, 0.2724, 0.6335]], "relaxed_in": "r²SCAN", "starting_structure": "a calculated one from the Alexandria database"}, "values": {"sites": {"Au": {"isomer_shift_mm_per_s": null, "quadrupole_splitting_mm_per_s": -0.56, "Vzz_1e21_V_per_m2": -5.29, "asymmetry": 0, "Vzz_axis": "along c"}}}, "ground_state": {"method": "r²SCAN", "program": "dft", "energy_above_hull_meV_per_atom": 93, "magnetic_order": "none"}, "notes_on_the_results": {"notes": ["The parameters are for atoms at rest. Velocities are for the γ ray of 77.3 keV. The splitting has the sign of eQVzz, for the ground level's tabulated quadrupole moment Q of +547 mb (Stone, IAEA, INDC(NDS)-0833, 2021).", "At Au the isomer shift comes out as −2.48 mm/s.", "By Löwdin's projections in the DFT code, Au's d orbitals hold 9.75 electrons, and dxy + dx²−y² − (dxz + dyz)/2 − dz² is −0.01, with z along the axis of Vzz. These counts move charge from anions to cations, so they compare only between sites with like neighbours, and to about 0.03 electron. A positive imbalance makes Vzz more positive, but uneven p orbitals, which aren't counted, often outweigh it.", "The isomer shift is against a source in Pt, from the density at the nucleus by a straight line that is fitted to the measured shifts of 12 sites. It misses those by nearly a fifth of their range, so the shift isn't given as a value."]}, "run_times": {"this_property": ["r²SCAN single point with electric field gradients (8 atoms, 200 k-points): 44 s on 4 vCPUs (Intel Xeon).", "r²SCAN single point (8 atoms, 200 k-points): 18 s on 4 vCPUs (AMD EPYC).", "Together these used 4.1 vCPU-minutes."]}}